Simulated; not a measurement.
{"formula": "Sc3AlO6", "space_group": "R-3", "property": "band gap", "method": {"name": "HSE06, without phonons or spin–orbit coupling, but for the values that name the coupling", "program": "dft"}, "notes": ["Coordinates of k are in the reciprocal axes of the conventional cell."], "values": {"band_gap_eV": 6.29, "gap_type": "indirect", "valence_top_at": "zone-boundary point k = (0.5, 0.5, 0)", "conduction_bottom_at": "Γ", "least_direct_gap_eV": 6.34, "least_direct_gap_at": "Γ", "band_gap_with_spin_orbit_eV": 6.29}, "structure": {"cell": {"a": 8.681, "c": 10.099}, "sites": [["Sc", "18f", 0.0422, 0.268, 0.205], ["Al", "3a", 0, 0, 0], ["Al", "3b", 0, 0, 0.5], ["O", "18f", 0.0269, 0.1845, 0.8843], ["O", "18f", 0.0263, 0.202, 0.4011]], "relaxed_in": "r²SCAN", "starting_structure": "a calculated one from the Alexandria database"}, "ground_state": {"method": "r²SCAN", "program": "dft", "energy_above_hull_meV_per_atom": 0, "band_gap_eV": 4.98, "magnetic_order": "none"}, "notes_on_the_results": {"notes": ["Spin–orbit coupling doesn't change the gap in r²SCAN on this structure, and so is taken not to change HSE06's."], "on_the_method": {"known_error": "In our tests on 19 crystals other than halides to which it gave over 6 eV, HSE06 missed the measured gap, mostly an edge of absorption, by 0.65 eV on average, and was usually too narrow."}}, "run_times": {"this_property": ["HSE06 single point with band energies (20 atoms, 3×3×3 k-mesh, bands at 2 k-points): 38 s on 16 vCPUs (Intel Xeon).", "r²SCAN+SOC single point with band energies (20 atoms, 54 k-points, with a search for the band edges): 4.1 min on 16 vCPUs (Intel Xeon).", "Together these used 75 vCPU-minutes.", "Of these, the runs added for a study of the band edges with spin–orbit coupling used 65 vCPU-minutes."]}}